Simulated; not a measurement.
{"material": "amorphous SiO₂/largely crystalline HfO₂ with an oxide layer of 50% Al and 50% Ca", "family": "dipole layers between amorphous silica and largely crystalline hafnia", "design": {"dopant": "Ca", "codopant": "Al", "share": 50}, "added_cations_1e14_per_cm2": {"Al": 3.63, "Ca": 3.63}, "method": "Learned potentials made this structure. NEP89 quenched the two films, and PET-MAD relaxed them, and then, with every mass set to 25 u, melted the middle of the stack at 5000 K, held it at 3200 K for 4.5 ps, cooled it to 1400 K in 9 ps and then to 100 K, and relaxed it. r²SCAN at 500 eV (PAW, Γ point, dipole correction) then relaxed it for up to 12 steps, towards 0.12 eV/Å. Atoms tagged 0 stayed where the potentials put them, and those tagged 2 moved as one body. The undoped stacks' and crystalline oxides' values were calculated beforehand in the DFT code, with the same PAW files. A threshold shift is the vacuum step of a blank, which is the same stack with a layer of HfO₂, less this stack's.", "check_against_measurements": "This method missed its check: for six elements, differences between mean shifts were 0.32 V off, where 0.25 was allowed and predicting no change gives 0.44. That supports a large change's direction, and not its size. The other quantities are unchecked. Measured with Al alone, in other stacks: +40 mV for each 10¹⁴/cm² (Suarez-Segovia et al., IEEE Electron Device Letters), and +0.12 V for 0.56 nm of its oxide (Zheng et al., IEEE Transactions on Electron Devices, 2022). No measured shift was compared for Ca.", "limits": "There is no silicon channel, gate metal or fixed charge, and the layer was put at the interface by hand. The potentials have no explicit long-range electrostatics. PET-MAD's energies favour large dipoles more than r²SCAN's do, so it probably exaggerates differences between layers. The slab's free faces can set its gap. The melt's height is fixed by an assumed volume for each oxide, which the added thickness mostly repeats.", "note": "This is one small glass. Its step scatters from glass to glass by 0.6 to 1.2 V, depending on the layer, so only the mean of many is a prediction. A state's shares are as the DFT code divides it among the atoms, and another division would give other shares.", "zero_of_the_shifts": "The blank only adds HfO₂ to HfO₂, which should shift nothing, yet its vacuum step lies 0.26 ± 0.05 V from that of the stack with no layer, for an unknown cause. So the zero of these shifts is unsure by about that much, and those from the blank were mostly more negative than the measured ones.", "threshold_shift_of_all_cells_V": {"mean": -0.407, "standard_error": 0.08, "cells": 128, "mean_from_the_stack_with_no_layer": -0.143}, "r2SCAN": {"vacuum_step_hafnia_less_silica_eV": 0.262, "slab_gap_eV": 3.987, "highest_filled_state_shares": {"O": 0.95, "Si": 0.0, "Hf": 0.04, "Ca": 0.0, "Al": 0.0}, "lowest_empty_state_shares": {"O": 0.71, "Si": 0.24, "Hf": 0.0, "Ca": 0.04, "Al": 0.01}, "threshold_shift_V": -1.964, "largest_force_left_eV_per_angstrom": 0.082, "dopants": {"Al": {"effective_coordination_number": 4.16, "oxygen_bond_angstrom": 1.797, "share_of_its_oxygens_on_Si": 0.42, "share_of_its_oxygens_on_Hf": 0.5}, "Ca": {"effective_coordination_number": 4.38, "oxygen_bond_angstrom": 2.338, "share_of_its_oxygens_on_Si": 0.76, "share_of_its_oxygens_on_Hf": 0.29}}, "Si_O_Si_bridges": 42, "oxygens_on_one_Si": 12, "O_O_bonds": 0}, "structure_from_the_learned_potentials": {"cell_angstrom": [10.5, 10.5, 28.0], "elements": "O O O O O Si Si Si Si O Si Si O O O O O O O O Si Si O O Si Si O O O O Si O O Si Si O O Si O O Si Si Si Si O Si O O O O O O Si Si O O O Si O O O O O Si O O O O O Si O O Hf O Hf Hf Hf Hf O O O O O O O O O O O Hf O O O O O O O O O O O O O O Hf Hf Hf O O O O O Hf Hf Hf O O O O O Hf Hf Hf Hf Hf Hf O Hf O Hf Hf O O O O O Hf Hf O O Hf O O O O Ca O O O O Ca Ca O Al O O Al O Ca Al Al O", "tags": "011010011110010011100101011000111100001111111011100001110000000000111001221111211121211221222121121212211212212121211212122122221122111121222112111111111111111111", "positions_angstrom": [[1.5, 6.109, 8.34], [0.105, 1.838, 11.372], [9.597, 9.937, 12.084], [9.453, 1.032, 5.013], [9.858, 5.404, 12.0], [4.208, 8.184, 6.018], [9.647, 2.476, 5.808], [8.86, 6.001, 10.925], [2.143, 8.932, 10.62], [5.686, 0.534, 10.794], [7.022, 4.154, 9.221], [3.072, 6.487, 8.207], [7.533, 4.379, 7.71], [0.293, 3.747, 15.397], [8.498, 3.562, 5.395], [2.8, 2.696, 7.332], [2.124, 1.6, 9.556], [0.453, 6.461, 15.483], [5.128, 6.391, 11.661], [9.347, 2.106, 7.371], [7.524, 4.675, 6.123], [10.003, 5.156, 15.625], [7.769, 8.031, 7.452], [3.476, 4.405, 11.113], [6.704, 9.218, 7.482], [0.353, 7.267, 8.648], [6.079, 8.033, 13.386], [3.265, 4.152, 5.248], [8.193, 6.123, 5.739], [9.105, 8.671, 5.212], [1.656, 1.377, 11.077], [3.927, 3.911, 13.748], [9.222, 0.49, 9.529], [6.563, 1.872, 11.117], [9.963, 10.041, 5.525], [0.976, 9.902, 5.005], [5.645, 8.907, 6.297], [2.952, 1.328, 8.197], [8.174, 4.764, 10.151], [2.655, 2.117, 12.1], [6.42, 6.715, 12.579], [4.533, 5.501, 10.512], [9.346, 0.676, 11.161], [2.946, 3.662, 12.507], [9.862, 6.771, 9.837], [2.338, 2.895, 5.776], [1.401, 9.934, 15.425], [3.545, 6.532, 9.736], [7.716, 6.918, 11.601], [3.351, 7.867, 7.372], [0.69, 3.065, 5.644], [9.98, 10.101, 7.147], [4.397, 5.188, 5.886], [4.93, 10.199, 9.623], [5.923, 9.147, 8.908], [1.59, 4.394, 12.902], [5.934, 4.643, 5.683], [2.359, 10.478, 5.62], [3.961, 5.355, 7.455], [3.424, 9.337, 5.198], [2.252, 0.192, 7.253], [2.692, 1.472, 5.026], [4.458, 0.77, 8.461], [8.807, 7.499, 6.345], [10.143, 7.243, 7.208], [4.354, 6.725, 5.272], [1.22, 8.508, 9.289], [1.892, 7.868, 11.78], [5.628, 4.924, 9.511], [9.003, 0.622, 7.928], [7.481, 0.161, 7.499], [3.642, 9.362, 10.145], [3.978, 5.018, 22.566], [5.128, 3.267, 22.991], [8.331, 8.611, 18.836], [5.654, 3.179, 17.496], [0.447, 6.896, 17.664], [0.473, 10.348, 17.429], [10.378, 3.277, 22.995], [9.868, 8.581, 17.296], [4.15, 6.672, 19.239], [9.411, 3.284, 18.967], [2.686, 3.275, 22.941], [1.76, 5.019, 17.371], [5.449, 5.019, 21.177], [6.858, 3.317, 19.226], [9.765, 1.499, 17.193], [5.448, 8.52, 21.174], [10.375, 10.276, 22.99], [5.585, 10.25, 17.53], [7.933, 10.274, 22.94], [7.975, 8.524, 20.983], [5.449, 1.522, 21.172], [6.137, 3.63, 15.359], [2.684, 10.272, 22.937], [9.426, 10.322, 19.013], [1.981, 8.358, 17.267], [2.728, 1.527, 20.982], [3.341, 7.575, 14.823], [2.726, 8.526, 20.978], [1.758, 1.615, 17.326], [5.125, 10.271, 22.987], [5.123, 6.769, 22.989], [7.087, 5.089, 17.251], [5.643, 6.746, 17.751], [1.314, 10.277, 21.464], [3.076, 1.523, 18.838], [7.977, 5.023, 20.985], [10.374, 6.773, 22.991], [1.614, 3.266, 19.318], [7.932, 6.777, 22.94], [6.891, 6.703, 19.348], [6.567, 3.271, 21.465], [8.281, 1.491, 18.789], [1.317, 3.277, 21.466], [1.612, 10.232, 19.193], [6.5, 5.324, 13.478], [7.978, 1.526, 20.984], [6.864, 10.304, 19.315], [7.935, 3.274, 22.942], [3.088, 4.953, 18.889], [3.976, 8.52, 22.563], [9.226, 8.524, 22.568], [8.293, 5.032, 18.889], [6.563, 6.771, 21.466], [9.23, 5.023, 22.569], [2.682, 6.776, 22.933], [3.981, 1.52, 22.566], [9.4, 6.793, 19.048], [0.452, 3.175, 17.578], [6.565, 10.272, 21.465], [0.198, 8.526, 21.178], [6.942, 1.457, 17.3], [4.188, 3.24, 19.063], [4.5, 8.384, 17.512], [1.606, 6.826, 19.339], [9.23, 1.526, 22.569], [3.101, 8.464, 18.965], [0.2, 1.53, 21.178], [2.727, 5.021, 20.98], [1.312, 6.775, 21.462], [5.908, 6.724, 15.671], [6.972, 8.581, 17.4], [0.198, 5.025, 21.176], [4.472, 5.008, 17.284], [9.99, 3.534, 13.161], [1.654, 10.302, 11.382], [5.907, 2.774, 12.263], [8.069, 1.566, 11.669], [8.633, 5.135, 14.817], [2.664, 5.41, 15.278], [0.64, 9.071, 13.42], [4.634, 9.691, 15.524], [2.887, 9.007, 15.784], [6.758, 2.625, 9.668], [4.169, 10.28, 19.045], [5.66, 3.729, 13.685], [9.728, 5.112, 17.256], [1.396, 5.84, 11.201], [6.945, 5.274, 15.399], [5.084, 8.073, 14.821], [4.465, 1.539, 17.254]]}, "structure_after_r2SCAN": {"cell_angstrom": [10.5, 10.5, 28.0], "elements": "O O O O O Si Si Si Si O Si Si O O O O O O O O Si Si O O Si Si O O O O Si O O Si Si O O Si O O Si Si Si Si O Si O O O O O O Si Si O O O Si O O O O O Si O O O O O Si O O Hf O Hf Hf Hf Hf O O O O O O O O O O O Hf O O O O O O O O O O O O O O Hf Hf Hf O O O O O Hf Hf Hf O O O O O Hf Hf Hf Hf Hf Hf O Hf O Hf Hf O O O O O Hf Hf O O Hf O O O O Ca O O O O Ca Ca O Al O O Al O Ca Al Al O", "tags": "011010011110010011100101011000111100001111111011100001110000000000111001221111211121211221222121121212211212212121211212122122221122111121222112111111111111111111", "positions_angstrom": [[1.5, 6.109, 8.34], [0.167, 1.782, 11.381], [9.726, 9.85, 12.038], [9.453, 1.032, 5.013], [9.973, 5.321, 11.918], [4.208, 8.184, 6.018], [9.647, 2.476, 5.808], [8.951, 5.899, 10.864], [2.169, 8.907, 10.62], [5.69, 0.51, 10.782], [7.083, 4.089, 9.223], [3.072, 6.487, 8.207], [7.533, 4.379, 7.71], [0.634, 3.81, 15.278], [8.498, 3.562, 5.395], [2.8, 2.696, 7.332], [2.15, 1.601, 9.569], [0.829, 6.551, 15.266], [5.2, 6.4, 11.644], [9.347, 2.106, 7.371], [7.524, 4.675, 6.123], [10.384, 5.248, 15.468], [7.769, 8.031, 7.452], [3.614, 4.345, 11.065], [6.704, 9.218, 7.482], [0.367, 7.274, 8.641], [6.343, 8.093, 13.229], [3.265, 4.152, 5.248], [8.193, 6.123, 5.739], [9.105, 8.671, 5.212], [1.729, 1.349, 11.108], [4.139, 3.916, 13.679], [9.283, 0.459, 9.508], [6.636, 1.81, 11.065], [9.963, 10.041, 5.525], [0.976, 9.902, 5.005], [5.645, 8.907, 6.297], [2.952, 1.328, 8.197], [8.282, 4.624, 10.134], [2.745, 2.102, 12.105], [6.566, 6.734, 12.462], [4.621, 5.492, 10.496], [9.423, 0.598, 11.15], [3.1, 3.643, 12.485], [9.893, 6.717, 9.786], [2.338, 2.895, 5.776], [1.714, 9.973, 15.224], [3.586, 6.49, 9.724], [7.803, 6.873, 11.418], [3.351, 7.867, 7.372], [0.69, 3.065, 5.644], [9.98, 10.101, 7.147], [4.397, 5.188, 5.886], [4.931, 10.185, 9.614], [5.928, 9.134, 8.899], [1.761, 4.417, 12.844], [5.934, 4.643, 5.683], [2.359, 10.478, 5.62], [3.961, 5.355, 7.455], [3.424, 9.337, 5.198], [2.252, 0.192, 7.253], [2.692, 1.472, 5.026], [4.458, 0.77, 8.461], [8.807, 7.499, 6.345], [10.143, 7.243, 7.208], [4.354, 6.725, 5.272], [1.228, 8.513, 9.283], [1.925, 7.813, 11.746], [5.727, 4.919, 9.507], [9.003, 0.622, 7.928], [7.481, 0.161, 7.499], [3.663, 9.31, 10.102], [4.51, 5.084, 22.392], [5.66, 3.332, 22.816], [8.811, 8.673, 18.656], [6.112, 3.245, 17.364], [0.909, 6.969, 17.52], [0.928, 10.415, 17.298], [10.91, 3.342, 22.82], [10.326, 8.64, 17.122], [4.647, 6.726, 19.069], [9.906, 3.366, 18.782], [3.218, 3.34, 22.767], [2.181, 5.112, 17.193], [5.981, 5.084, 21.002], [7.365, 3.387, 19.058], [10.214, 1.562, 17.022], [5.98, 8.585, 21.0], [10.907, 10.341, 22.815], [6.059, 10.324, 17.381], [8.465, 10.34, 22.766], [8.507, 8.589, 20.808], [5.981, 1.587, 20.997], [6.506, 3.669, 15.206], [3.216, 10.337, 22.763], [9.921, 10.388, 18.839], [2.449, 8.472, 17.093], [3.26, 1.592, 20.808], [3.721, 7.651, 14.678], [3.258, 8.591, 20.803], [2.21, 1.663, 17.154], [5.657, 10.336, 22.813], [5.655, 6.834, 22.815], [7.521, 5.131, 17.075], [6.114, 6.805, 17.598], [1.846, 10.342, 21.29], [3.553, 1.594, 18.666], [8.509, 5.088, 20.811], [10.906, 6.838, 22.816], [2.12, 3.336, 19.121], [8.464, 6.842, 22.766], [7.406, 6.78, 19.162], [7.099, 3.336, 21.29], [8.765, 1.566, 18.621], [1.849, 3.342, 21.292], [2.117, 10.298, 19.029], [6.73, 5.345, 13.347], [8.51, 1.591, 20.809], [7.37, 10.365, 19.128], [8.467, 3.34, 22.767], [3.552, 5.027, 18.706], [4.508, 8.585, 22.389], [9.758, 8.589, 22.394], [8.765, 5.106, 18.72], [7.095, 6.836, 21.291], [9.762, 5.088, 22.395], [3.214, 6.841, 22.759], [4.513, 1.586, 22.391], [9.911, 6.863, 18.909], [0.911, 3.233, 17.401], [7.097, 10.337, 21.29], [0.73, 8.591, 21.004], [7.41, 1.536, 17.14], [4.68, 3.317, 18.901], [5.014, 8.452, 17.371], [2.117, 6.902, 19.149], [9.762, 1.591, 22.395], [3.598, 8.539, 18.79], [0.732, 1.595, 21.004], [3.259, 5.086, 20.806], [1.844, 6.84, 21.287], [6.324, 6.797, 15.508], [7.465, 8.653, 17.201], [0.73, 5.09, 21.002], [4.902, 5.076, 17.096], [10.182, 3.509, 13.168], [1.764, 10.279, 11.403], [6.036, 2.805, 12.154], [8.111, 1.437, 11.626], [8.999, 5.2, 14.663], [3.075, 5.532, 15.142], [0.702, 8.911, 13.479], [4.978, 9.772, 15.381], [3.235, 9.12, 15.558], [6.819, 2.542, 9.597], [4.666, 10.357, 18.884], [5.883, 3.754, 13.588], [10.146, 5.242, 17.087], [1.492, 5.776, 11.121], [7.305, 5.316, 15.237], [5.449, 8.153, 14.725], [4.928, 1.609, 17.088]]}, "run_times": ["melt and quench of 2 cells with the learned potential PET-MAD, 64 runs (162 atoms): 1,917 to 4,628 s each on 4 vCPUs (AMD EPYC, Intel Xeon).", "r²SCAN relaxation, 128 runs (162 atoms): 103 to 1,247 s each on 16 vCPUs (AMD EPYC, Intel Xeon).", "HSE06 single point, 4 runs (162 atoms): 404 to 486 s each on 16 vCPUs (AMD EPYC)."]}